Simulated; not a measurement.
{"formula": "C13H10F3N3O2", "space_group": "P-1", "property": "band gap", "method": {"name": "HSE06, without phonons or spin–orbit coupling, but for the values that name the coupling", "program": "dft", "known_error": ""}, "notes": ["Coordinates of k are in the reciprocal axes of the conventional cell."], "structure": {"cell": {"a": 4.948, "b": 6.144, "c": 20.158, "alpha": 84.24, "beta": 84.18, "gamma": 77.35}, "sites": [["C", "2i", 0.0237, 0.1575, 0.0708], ["C", "2i", 0.0845, 0.4476, 0.1352], ["C", "2i", 0.0907, 0.2593, 0.5903], ["C", "2i", 0.1151, 0.3202, 0.3694], ["C", "2i", 0.1191, 0.5504, 0.6592], ["C", "2i", 0.1384, 0.4142, 0.8956], ["C", "2i", 0.1457, 0.6075, 0.4361], ["C", "2i", 0.1675, 0.2277, 0.1175], ["C", "2i", 0.2216, 0.3354, 0.6373], ["C", "2i", 0.2217, 0.5454, 0.1839], ["C", "2i", 0.25, 0.3938, 0.4168], ["C", "2i", 0.2517, 0.6375, 0.7086], ["C", "2i", 0.2708, 0.501, 0.9409], ["H", "2i", 0.0888, -0.0118, 0.0553], ["H", "2i", 0.2085, 0.2414, 0.8842], ["H", "2i", 0.1827, 0.8135, 0.7181], ["H", "2i", 0.1898, 0.1207, 0.7895], ["H", "2i", 0.34, 0.1103, 0.1385], ["H", "2i", 0.4046, 0.2293, 0.6573], ["H", "2i", 0.4325, 0.2889, 0.4372], ["H", "2i", 0.4461, 0.3953, 0.9649], ["H", "2i", 0.4835, 0.2342, 0.2119], ["H", "2i", 0.51, 0.8378, 0.229], ["O", "2i", 0.1557, 0.7467, 0.1933], ["O", "2i", 0.3832, 0.0453, 0.7791], ["N", "2i", 0.1932, 0.7119, 0.958], ["N", "2i", 0.4239, 0.4046, 0.2173], ["N", "2i", 0.4505, 0.5061, 0.7387], ["F", "2i", 0.1901, 0.0561, 0.568], ["F", "2i", 0.2221, 0.1151, 0.3486], ["F", "2i", 0.2695, 0.6903, 0.4807]], "relaxed_in": "r²SCAN+rVV10", "starting_structure": "a measured one from the Crystallography Open Database"}, "values": {"band_gap_eV": 3.26, "gap_type": "indirect", "valence_top_at": "zone-boundary point k = (0.5, 0, 0.5)", "conduction_bottom_at": "zone-boundary point k = (0.5, 0.5, 0.5)", "least_direct_gap_eV": 3.29, "least_direct_gap_at": "zone-boundary point k = (0.5, 0, 0.5)", "band_gap_with_spin_orbit_eV": 3.26}, "ground_state": {"method": "r²SCAN+rVV10", "program": "dft", "energy_above_hull_meV_per_atom": 330, "band_gap_eV": 2.51, "magnetic_order": "none"}, "notes_on_the_results": {"notes": ["Spin–orbit coupling doesn't change the gap in r²SCAN on this structure, and so is taken not to change HSE06's.", "The remaining notes are on the crystal's structure and ground state.", "Its volume ends 9% smaller than in the measured structure from which it began. The calculation leaves out thermal and zero-point expansion."]}, "run_times": {"this_property": ["HSE06 single point with band energies (62 atoms, 20 k-points, bands at 7 k-points): 61 s on 32 vCPUs (Intel Xeon).", "r²SCAN single point, 2 runs (62 atoms): 13 s (70 k-points) and 21 s (20 k-points) on 16 vCPUs.", "r²SCAN single point with band energies, 2 runs (62 atoms, 20 k-points): 9 s (bands at 37 k-points) and 28 s (bands at 78 k-points) on 16 vCPUs.", "r²SCAN+SOC single point with band energies (62 atoms, 20 k-points, with a search for the band edges over many further k-points): 18 s on 16 vCPUs (AMD EPYC).", "Together these used 56 vCPU-minutes.", "Of these, the runs added for a study of the band edges with spin–orbit coupling (methods run: r²SCAN, r²SCAN+SOC) used 24 vCPU-minutes.", "A calculation may also rest on runs that weren't added for it."]}}